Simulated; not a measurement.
{"formula": "Cd4Te3S", "space_group": "Pmm2", "property": "phonon spectrum", "method": {"name": "harmonic phonons by finite displacements in r²SCAN+rVV10", "program": "The DFT code for the forces and phonopy 4.13 for the dynamical matrices, with our own scripts for the force constants, their interpolation and the sums", "known_error": "In our tests of r²SCAN on insulators without moments, the highest optical frequency at Γ, without any longitudinal shift, was typically 1.3% from the measured one (91 crystals) and the entropy at 298 K 1.2% (62), with nine in ten within about 6 and 4%, but one soft polar mode was 30% too low. Those tests had phonopy's usual interpolation, and not this one, which hasn't been tested against measurement. It's least sure for the softest sound waves, which it can make too stiff or too soft, and so for the displacements, above all in layers, chains or molecules."}, "notes": ["The force constants are from frozen waves at 8 distinct wavevectors, on a superlattice that is at least 8 Å across. One further wave was calculated apart, and the interpolation doesn't use it.", "The LO–TO splitting is from Born charges and ε∞ found by perturbation theory with r²SCAN.", "The optical frequencies at Γ are without the shift of the longitudinal modes.", "On a superlattice under 10 Å across the displacements may be off by 5% or more, since it has few of the long waves on which they rest.", "The sums over the modes are given whether or not the crystal survives to each temperature, and leave out anharmonicity and thermal expansion.", "An instability between the calculated wavevectors could be missed, as could a weak one to a uniform strain.", "The Debye temperature is that of a Debye spectrum with the same mean frequency, and can lie far from the usual one, which rests on the sound waves.", "Wavevectors q are in the reciprocal axes of the conventional cell.", "The values leave out spin–orbit coupling.", "The remaining notes are on the crystal's structure and ground state.", "Without spin–orbit coupling, a narrow gap in r²SCAN+rVV10 of a compound of Sb, Te, Hg or Tl can be too wide as well as too narrow.", "With spin–orbit coupling a gap in r²SCAN+rVV10 is usually too narrow, so it needn't be nearer the real one than the gap without."], "caution": "The crystal's structure or ground state is in some doubt; see the notes after the results.", "structure": {"cell": {"a": 4.493, "b": 9.017, "c": 6.305}, "sites": [["Cd", "1a", 0, 0, 0], ["Cd", "1b", 0, 0.5, 0.0561], ["Cd", "2h", 0.5, 0.2697, 0.4989], ["Te", "1c", 0.5, 0, 0.2673], ["Te", "2g", 0, 0.2628, 0.7653], ["S", "1d", 0.5, 0.5, 0.2623]], "relaxed_in": "r²SCAN+rVV10", "starting_structure": "a calculated one, made by putting other elements into a structure from the Materials Project or the Crystallography Open Database and relaxing it with the learned potential PET-OMat"}, "values": {"has_imaginary_modes": false, "highest_frequency_cm-1": 275, "optical_frequencies_at_gamma_cm-1": [31, 32, 35, 42, 49, 55, 100, 102, 129, 139, 142, 143, 143, 145, 147, 150, 156, 158, 231, 245, 259], "highest_longitudinal_frequency_at_gamma_cm-1": 274, "frequencies_at_zone_boundary_cm-1": {"q = (0, 1/2, 0)": [20, 22, 30, 33, 33, 43, 51, 55, 58, 66, 118, 127, 131, 142, 142, 143, 147, 149, 154, 158, 169, 231, 245, 275], "q = (0, 0, 1/2)": [27, 27, 28, 30, 31, 32, 39, 43, 75, 86, 114, 118, 139, 145, 145, 147, 148, 150, 152, 156, 165, 232, 254, 257], "q = (1/2, 0, 1/2)": [28, 28, 29, 30, 46, 47, 54, 55, 109, 113, 121, 124, 134, 138, 146, 147, 148, 150, 154, 157, 158, 249, 250, 254], "q = (0, 1/2, 1/2)": [28, 29, 30, 36, 37, 38, 42, 43, 90, 90, 98, 104, 141, 145, 145, 147, 148, 149, 154, 157, 164, 232, 256, 257], "q = (1/2, 0, 0)": [32, 32, 35, 36, 37, 42, 50, 54, 98, 100, 133, 133, 138, 141, 146, 147, 147, 151, 156, 156, 157, 251, 252, 255], "q = (1/2, 1/2, 1/2)": [35, 35, 39, 40, 49, 50, 52, 55, 104, 104, 110, 120, 138, 145, 146, 149, 149, 150, 153, 156, 160, 249, 250, 259], "q = (1/2, 1/2, 0)": [35, 39, 40, 40, 41, 48, 48, 52, 105, 107, 112, 117, 143, 143, 146, 148, 150, 153, 153, 155, 161, 252, 255, 256]}, "dispersion_cm-1": {"(ζ, 0, 0)": {"ζ = 0": [0, 0, 0, 31, 32, 35, 42, 49, 55, 100, 102, 129, 139, 142, 143, 145, 147, 148, 156, 158, 162, 245, 248, 259], "ζ = 1/8*": [12, 18, 30, 35, 37, 37, 44, 52, 52, 103, 104, 126, 139, 143, 143, 144, 148, 150, 156, 157, 162, 245, 249, 258], "ζ = 1/4*": [22, 32, 34, 38, 41, 43, 46, 53, 66, 112, 113, 120, 139, 142, 144, 145, 151, 153, 154, 156, 160, 247, 252, 256], "ζ = 3/8*": [29, 32, 32, 39, 41, 43, 44, 57, 83, 111, 125, 125, 140, 141, 144, 148, 149, 150, 156, 156, 158, 250, 253, 254], "ζ = 1/2": [32, 32, 35, 36, 37, 42, 50, 54, 98, 100, 133, 133, 138, 141, 146, 147, 147, 151, 156, 156, 157, 251, 252, 255]}, "(0, ζ, 0)": {"ζ = 0": [0, 0, 0, 31, 32, 35, 42, 49, 55, 100, 102, 129, 139, 142, 143, 145, 147, 149, 153, 158, 166, 231, 245, 274], "ζ = 1/8*": [6, 9, 16, 30, 33, 37, 42, 47, 56, 93, 108, 128, 139, 142, 143, 145, 147, 149, 153, 158, 167, 231, 245, 274], "ζ = 1/4*": [11, 17, 28, 32, 33, 40, 42, 46, 57, 84, 114, 127, 136, 142, 143, 144, 147, 149, 153, 158, 168, 231, 245, 274], "ζ = 3/8*": [16, 25, 25, 33, 37, 43, 46, 50, 57, 74, 117, 127, 133, 142, 143, 143, 147, 149, 154, 158, 169, 231, 245, 275], "ζ = 1/2": [20, 22, 30, 33, 33, 43, 51, 55, 58, 66, 118, 127, 131, 142, 142, 143, 147, 149, 154, 158, 169, 231, 245, 275]}, "(0, 0, ζ)": {"ζ = 0": [0, 0, 0, 31, 32, 35, 42, 49, 55, 100, 102, 129, 139, 143, 143, 145, 147, 149, 156, 158, 163, 231, 259, 259], "ζ = 1/8*": [10, 10, 21, 31, 32, 36, 42, 46, 52, 102, 104, 124, 142, 143, 143, 145, 147, 149, 156, 158, 163, 231, 258, 259], "ζ = 1/4*": [19, 19, 30, 30, 36, 37, 43, 44, 44, 106, 111, 113, 141, 144, 145, 145, 147, 148, 156, 157, 163, 231, 256, 258], "ζ = 3/8*": [26, 27, 29, 30, 31, 33, 41, 43, 61, 98, 112, 116, 140, 145, 145, 147, 148, 148, 154, 156, 164, 232, 254, 257], "ζ = 1/2": [27, 27, 28, 30, 31, 32, 39, 43, 75, 86, 114, 118, 139, 145, 145, 147, 148, 150, 152, 156, 165, 232, 254, 257]}}, "density_of_states": {"bin_width_cm-1": 20, "percent_of_modes": [1, 18, 15, 2, 3, 9, 6, 31, 3, 0, 0, 1, 10, 1]}, "mean_frequency_cm-1": 118, "mean_frequency_by_element_cm-1": {"Cd": 96, "Te": 109, "S": 231}, "debye_temperature_of_the_mean_frequency_K": 226, "widest_gap_cm-1": 62, "branch_groups": [{"branches": 21, "range_cm-1": [0, 169], "kinetic_energy_percent": {"Cd": 56, "Te": 43}}, {"branches": 3, "range_cm-1": [231, 275], "kinetic_energy_percent": {"S": 89, "Cd": 10}}], "zero_point_energy_meV_per_atom": 21.9, "vibrational_free_energy_meV_per_atom": {"50 K": 20, "100 K": 12, "200 K": -18, "298 K": -59, "600 K": -230, "1000 K": -516}, "vibrational_entropy_J_per_K_mol_atoms": {"50 K": 9.8, "100 K": 20.7, "200 K": 35.6, "298 K": 45.0, "600 K": 62.1, "1000 K": 74.8}, "isochoric_heat_capacity_J_per_K_mol_atoms": {"50 K": 12.1, "100 K": 19.2, "200 K": 23.1, "298 K": 24.1, "600 K": 24.7, "1000 K": 24.9}, "isochoric_specific_heat_at_298_K_J_per_g_K": 0.223, "mean_on_site_force_constant_N_per_m": {"Cd": 80, "Te": 109, "S": 108}, "rms_displacement_along_one_axis_at_298_K_Å": {"Cd": 0.157, "Te": 0.138, "S": 0.13}, "rms_displacement_along_one_axis_at_0_K_Å": {"Cd": 0.049, "Te": 0.043, "S": 0.055}, "rms_displacement_by_axis_at_298_K_Å": {"Cd": {"a": 0.155, "b": 0.152, "c": 0.163}, "Te": {"a": 0.139, "b": 0.132, "c": 0.143}, "S": {"a": 0.123, "b": 0.128, "c": 0.138}}}, "ground_state": {"method": "r²SCAN+rVV10", "program": "dft", "energy_above_hull_meV_per_atom": 21, "magnetic_order": "none"}, "notes_on_the_results": {"notes": ["For the interpolation, each force constant, apart from the dipoles' part, which is summed by Ewald's method, is shared among its pair's periodic images, with weights that fall as the seventh power of their distance, and the shares are then adjusted to meet Born and Huang's conditions of rotational invariance and zero stress. That leaves the modes at the superlattice's own wavevectors as they were calculated.", "Calculated apart, the lowest mode is 15 cm⁻¹ at q = (1/8, 0, 1/8), where the interpolation gives 12.", "The zone's boundary is listed only where a wave doubles the cell. The softest mode there has 51% of its kinetic energy on Te and 49% on Cd, and moves the atoms mostly along a.", "The dispersion's lines are in the reciprocal axes of the conventional cell, and run from Γ up to the wave that doubles the primitive cell. A point with * is interpolated, which is least sure for the lowest branches, and can make a real mode imaginary, or an imaginary one real. At ζ = 0 the longitudinal modes have their shift for that direction. On a superlattice under 10 Å across, a low mode with * can be off by half or more, as one was in our test of HfVGe.", "The remaining notes are on the crystal's structure and ground state.", "Another structure of this formula, one from Alexandria in space group Pmn2_1, lies 7 meV per atom below the crystal."]}, "run_times": {"this_property": ["r²SCAN+rVV10 single point, 2 runs (8 atoms): 90 s (256 k-points) and 2.2 min (240 k-points) on 4 vCPUs (Intel Xeon).", "r²SCAN+rVV10 single point, 80 runs: from 16 s (8 atoms, 256 k-points) to 6.5 min (64 atoms, 30 k-points) on 16 vCPUs, summing to 1.9 h.", "r²SCAN DFPT permittivity and Born charges with their ground state (8 atoms, 96 k-points, 350-point k-mesh for the density and further k-points of its own for the field's response): 3.5 min on 4 vCPUs (AMD EPYC 9R45).", "phonopy, phonon spectrum and thermal properties from given force constants (8 atoms): 2 s on 4 vCPUs (Intel Xeon).", "phonopy, phonon spectrum and thermal properties from given force constants (8 atoms): 4 s on 1 vCPU (Intel Xeon).", "phonopy, phonon density of states from given force constants (8 atoms): 1 s on 1 vCPU (Intel Xeon).", "phonopy, phonon dispersion from given force constants (8 atoms): 1 s on 1 vCPU (Intel Xeon).", "Together these used 31 vCPU-hours."]}}